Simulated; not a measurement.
{"formula": "Na2Mg5(PO4)4", "space_group": "P-1", "property": "effective masses", "method": {"name": "r²SCAN without spin–orbit coupling or phonons, as the bare bands' conductivity masses, averaged over each edge's carriers at 300 K", "program": "The DFT code and BoltzTraP2 26.3.1", "known_error": "We have no test on bands as narrow as its holes', whose masses depend strongly on the functional, and whose real carriers often hop as small polarons, while in our tests the electrons' masses of 12 semiconductors were 8% off HSE06's."}, "notes": ["A carrier's mass is the harmonic mean over directions.", "The distance to the next band is the least at one k-point, among the states within 0.1 eV of the edge.", "Values are capped at 50 mₑ. A heavier mass is only rough, and the interpolation's noise can make it far too light.", "Coordinates of k are in the reciprocal axes of the conventional cell.", "The remaining notes are on the crystal's structure and ground state.", "The gap in r²SCAN is typically 20 to 30% too narrow, by our tests."], "structure": {"cell": {"a": 5.16, "b": 7.915, "c": 8.103, "alpha": 110.57, "beta": 90.43, "gamma": 101.9}, "sites": [["Na", "2i", 0.4355, 0.9646, 0.704], ["Mg", "1a", 0, 0, 0], ["Mg", "2i", 0.0931, 0.2547, 0.7802], ["Mg", "2i", 0.3631, 0.5924, 0.3277], ["P", "2i", 0.1321, 0.2116, 0.4302], ["P", "2i", 0.3817, 0.6982, 0.9708], ["O", "2i", 0.0679, 0.0289, 0.2667], ["O", "2i", 0.1138, 0.754, 0.4684], ["O", "2i", 0.2426, 0.6736, 0.134], ["O", "2i", 0.2587, 0.8303, 0.9145], ["O", "2i", 0.2661, 0.3693, 0.3768], ["O", "2i", 0.3181, 0.2171, 0.9683], ["O", "2i", 0.328, 0.1844, 0.5627], ["O", "2i", 0.3429, 0.5068, 0.8242]], "relaxed_in": "r²SCAN", "starting_structure": "a measured one from the Crystallography Open Database"}, "values": {"electron_mass_mₑ": 0.48, "electron_masses_by_direction_mₑ": {"at 29° from the normal to the bc plane": 0.47, "at 12° from [101]": 0.48, "at 16° from the normal to the ac plane": 0.5}, "electron_density_of_states_mass_mₑ": 0.48, "effective_density_of_conduction_states_at_300_K_per_cm3": 8.3e+18, "conduction_bottom_at": "Γ", "distance_to_the_next_conduction_band_eV": 2.52, "hole_mass_mₑ": 7.5, "hole_masses_by_direction_mₑ": {"at 3° from b": 2.8, "at 5° from the normal to the bc plane": 29, "normal to the ab plane": "over 50"}, "hole_density_of_states_mass_mₑ": 10, "effective_density_of_valence_states_at_300_K_per_cm3": 8.2e+20, "valence_top_at": "zone-boundary point k = (0, 0, 0.5)", "distance_to_the_next_valence_band_eV": 0.1}, "ground_state": {"method": "r²SCAN", "program": "dft", "energy_above_hull_meV_per_atom": 0, "magnetic_order": "none"}, "notes_on_the_results": {"notes": ["Holes, whose edge lies at the zone-boundary point k = (0, 0, 0.5): 2.81 mₑ at 3° from b, 28.6 at 5° from the normal to the bc plane and 120 normal to the ab plane, with a harmonic mean of 7.52. Their density-of-states mass, with all bands and valleys, is 10.2 mₑ. At the edge's own wavevector, the next band lies 0.21 eV lower. Among the states within 0.1 eV of the edge, that vertical distance falls to about 0.10 eV."]}, "run_times": {"this_property": ["r²SCAN single point with band energies, 5 runs (27 atoms, 36 k-points): from 18 s (bands at 101 k-points) to 30 s (bands at 300 k-points) on 16 vCPUs (AMD EPYC), summing to 2.0 min.", "BoltzTraP2, band interpolation and Boltzmann transport (27 atoms, 6 bands, 615 irreducible k-points): 10 s on 4 vCPUs (AMD EPYC).", "Together these used 32 vCPU-minutes."]}}